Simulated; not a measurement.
{"formula": "AgAlTeS", "space_group": "I2_12_12_1", "property": "surface energy and band edges", "of": {"face": "(1 1 0)", "terminations": ["AgAlTe2, with S at 1.90 Å beneath it as cut", "S, with AgAl at 0.23 Å beneath it as cut"]}, "method": {"name": "r²SCAN+rVV10 on a slab, with HSE06 for the band edges that are marked so", "program": "dft", "known_error": "In our tests on ten faces, ionisation energies were on average 0.4 eV off in HSE06 and 0.8 in r²SCAN, and up to 1.1 and 1.7 too low (MgO), and seven faces' affinities 0.3 and 0.4 eV off on average, and up to 0.9 and 1.2; the surface energy is untested."}, "notes": ["The cut breaks 2.1 Ag–S (2.61 Å), 2.1 Ag–Te (2.78 Å), 2.1 Al–S (2.27 Å) and 2.1 Al–Te (2.59 Å) bonds per nm², for the two new faces together.", "The slab's two sides differ, so its energy and stress are their means, and any pair of numbers is in the order of the terminations.", "The slab is bare and stoichiometric. A learned potential (PET-OMat) chose its cut and starting positions, from which r²SCAN+rVV10 relaxed it, with its middle held. A reconstruction may have been missed.", "The values leave out spin–orbit coupling.", "The remaining notes are on the crystal's structure and ground state.", "r²SCAN+rVV10 puts Cu's and Ag's filled d levels too high, so such a compound's gap is typically 0.6 to 1.1 eV too narrow, and can close."], "values": {"mean_surface_energy_J_per_m2": 0.51, "ionisation_energy_eV": [5.66, 5.68], "electron_affinity_eV": [4.22, 4.24], "ionisation_energy_hse06_eV": [5.98, 5.99], "electron_affinity_hse06_eV": [4.07, 4.08], "mean_tensile_surface_stress_averaged_over_directions_N_per_m": 0.5, "outer_atoms_move_out_from_slab_middle_A": [{"Te": {"least": 0.11, "greatest": 0.69}, "Al": -0.66, "Ag": -0.69}, {"S": 0.16}]}, "structure": {"cell": {"a": 5.844, "b": 6.264, "c": 11.018}, "sites": [["Ag", "4c", 0, 0.25, 0.0933], ["Al", "4c", 0, 0.25, 0.6125], ["Te", "4a", 0.2596, 0, 0.25], ["S", "4b", 0.25, 0.5547, 0]], "relaxed_in": "r²SCAN+rVV10", "starting_structure": "a calculated one from the Open Quantum Materials Database", "slab": {"atoms": 40, "thickness_A": 21.4, "surface_cell": {"a": 6.98, "b": 6.98, "gamma": 104.3}}}, "ground_state": {"method": "r²SCAN+rVV10", "program": "dft", "energy_above_hull_meV_per_atom": 66, "magnetic_order": "none"}, "run_times": {"this_property": ["The learned potential PET-OMat, first guess at the structure, which DFT may not use (8 atoms): 9 s on 4 vCPUs (AMD EPYC).", "The learned potential PET-OMat, screening and relaxations of candidate slabs, 3 runs (at most 128 atoms): from 81 s (1 face) to 4.5 min (14 faces) on 16 vCPUs, summing to 8.1 min.", "r²SCAN+rVV10 single point, 9 runs (cell with vacuum): from 13 s (24 atoms, 12 k-points) to 24 s (32 atoms, 12 k-points) on 16 vCPUs (AMD EPYC), summing to 2.8 min.", "r²SCAN+rVV10 single point, 6 runs: from 11 s (8 atoms, 54 k-points) to 25 s (24 atoms, 6 k-points, cell with vacuum) on 4 vCPUs (AMD EPYC), summing to 1.8 min.", "r²SCAN+rVV10 relaxation in a fixed cell, 6 runs (9 k-points, cell with vacuum): from 25 s (24 atoms, 7 steps) to 42 s (40 atoms, 6 steps) on 16 vCPUs (AMD EPYC), summing to 3.3 min.", "r²SCAN+rVV10 single point with band energies, 3 runs (cell with vacuum): from 30 s (32 atoms, 12 k-points, bands at 20 k-points) to 63 s (32 atoms, 12 k-points, bands at 29 k-points) on 16 vCPUs (AMD EPYC), summing to 2.4 min.", "r²SCAN+rVV10 single point with band energies, 2 runs (8 atoms, bands at 1 k-point): 9 s (32 k-points) and 11 s (75 k-points) on 4 vCPUs (AMD EPYC).", "HSE06 single point with band energies (8 atoms, 75 k-points, bands at 4 k-points): 23 s on 16 vCPUs (AMD EPYC).", "HSE06 single point, 3 runs (24 atoms, cell with vacuum): from 23 s (4 k-points) to 39 s (6 k-points) on 16 vCPUs (AMD EPYC), summing to 88 s.", "Together these used 5.1 vCPU-hours.", "These runs were for 3 cuts of its faces together."]}}